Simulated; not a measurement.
{"formula": "Pb2PaBr8", "space_group": "C2/m", "property": "refractive index and optical absorption", "method": {"name": "r²SCAN+rVV10 by independent particles, moved to HSE06's gap, without excitons, local fields, phonons or spin–orbit coupling", "program": "dft", "known_error": "We have no test on magnets, and in our tests on 54 other crystals with direct gaps over 1.2 eV, it missed the refractive index measured below the gap by 3% on average."}, "notes": ["Spin–orbit coupling, which is left out, splits a partly filled f shell, and may change the gap and this spectrum markedly.", "The onsets share the error of HSE06's gap. We have no test on such magnets, and in our tests on four magnetic dioxides of actinides HSE06 missed the measured gap by 0.3 eV on average.", "Coordinates of k are in the reciprocal axes of the conventional cell.", "The remaining notes are on the crystal's structure and ground state.", "Few compounds of Pa have been made, so a missing competing phase is likelier than usual.", "A partly filled 5f shell has several states in r²SCAN, and a calculation can end in one that is up to 0.1 eV per atom above the lowest, with another gap and another ranking of the magnetic orders.", "r²SCAN puts the filled 5f levels of protactinium too high and the empty ones too low, so the real gap may be much wider than r²SCAN's, as it was by 1.5 to 2 eV in our tests of three dioxides.", "The ground state's two gaps alone don't show whether spin–orbit coupling has inverted the bands.", "With spin–orbit coupling a gap in r²SCAN+rVV10 is usually too narrow, unless the bands are inverted, so it needn't be nearer the real one than the gap without.", "r²SCAN+rVV10 can choose the wrong magnetic order, or give one to a crystal that really has none."], "caution": "The crystal's structure or ground state is in some doubt; see the notes after the results.", "structure": {"cell": {"a": 13.9, "b": 7.061, "c": 7.946, "beta": 91.11}, "sites": [["Pb", "4i", 0.1384, 0, 0.5282], ["Pa", "2a", 0, 0, 0], ["Br", "4i", 0.1935, 0, 0.9005], ["Br", "4i", 0.3152, 0, 0.3893], ["Br", "8j", 0.0455, 0.2587, 0.2561]], "relaxed_in": "r²SCAN+rVV10", "starting_structure": "a calculated one from the Alexandria database"}, "values": {"refractive_index_at_long_wavelengths": 1.97, "electronic_permittivity": 3.87, "refractive_index_at_589_nm": 2.02, "refractive_index_at_589_nm_by_polarisation": {"along b": 1.95, "nearly perpendicular to the bc plane": 2.03, "at 3° from c": 2.08}, "birefringence_at_long_wavelengths": 0.114, "birefringence_at_589_nm": 0.124, "abbe_number": 26, "onset_of_direct_absorption_at_1_per_μm_eV": 4.16, "onset_above_band_gap_eV": 1.17, "onset_of_direct_absorption_at_10_per_μm_eV": 5.5, "direct_absorption_at_589_nm_per_μm": 0, "efficiency_of_an_ideal_solar_cell_0.5_μm_thick_by_direct_absorption_percent": 0.5}, "ground_state": {"method": "r²SCAN+rVV10", "program": "dft", "energy_above_hull_meV_per_atom": 77, "magnetic_order": "ferromagnetic", "kind_of_order_is_decided_in_this_method": false}, "notes_on_the_results": {"notes": ["Every transition is moved up by 1.79 eV, which makes the least direct gap 2.99 eV, as in HSE06. That is also its band gap.", "The transition across r²SCAN+rVV10's least direct gap, at the zone-boundary point k = (1, 0, −0.5), is forbidden or nearly so: its Kane energy 2|p|²/m is under 0.01 eV. No transition at that point up to 3.0 eV higher has a mean Kane energy of 1 eV.", "Direct absorption that is under 1 per μm, but can still matter in a thick piece, begins at the least direct gap of 2.99 eV.", "Some polarisation reaches 1 per μm at 4.10 eV, and each has done so by 4.59 eV. But they don't all reach it at once until 5.16 eV.", "Up to 10 eV, the mean ε₂, smoothed by 0.1 eV, has a peak of 6.7 at 7.4 eV.", "Sunlight (AM1.5G) offers 1.9 mA/cm² above the band gap of 2.99 eV, of which a film 500 nm thick on a mirror, with no reflection at its front, absorbs 0.2. With only the radiative loss of a perfect absorber with that gap, a film's efficiency would be 0.5%. That is as uncertain as the absorption near the edge.", "The shift exceeds the gap that it corrects, so the strength of the absorption near the edge is uncertain. Where that absorption is strong, the index is uncertain too, even at long wavelengths. In a magnet one shift for all transitions is crude, and those within an ion's own shell, which colour many such crystals, are missing. Local fields would lower the index and the absorption most for light polarised perpendicular to its chains. With Pb and Pa, spin–orbit coupling could lower the edge by anything from almost nothing to about 1.2 eV, and no value from this spectrum is corrected for that. If p, d or f levels of Pb and Pa form a band edge, spin–orbit coupling mixes them, which can brighten a weak or forbidden transition, though not one that parity forbids, and can shrink the spread between polarisations. r²SCAN+rVV10 misplaces the f levels of Pa, so the transitions from or to them are unreliable.", "The remaining notes are on the crystal's structure and ground state.", "The ground state's moments on protactinium are the spins alone, without the orbital moments that spin–orbit coupling brings. The real moments on protactinium, and their order, may be quite different, or they may vanish.", "The magnetic order is undecided, since the lowest states are too close to rank with confidence. The spins lie 7.1 Å or more apart and hardly couple, so they would be paramagnetic at all but the lowest temperatures."]}, "run_times": {"this_property": ["HSE06 single point with band energies, 2 runs (11 atoms, 18 k-points, bands at 4 k-points, spin-polarised): 98 s to 1.9 min each on 16 vCPUs (AMD EPYC).", "PBEsol+U single point, 2 runs (11 atoms, 9 k-points, spin-polarised): 11 to 20 s each on 4 vCPUs (Intel Xeon).", "PBEsol+U search for the lowest filling of the orbitals (11 atoms, 9 k-points, spin-polarised, light settings): 47 s on 4 vCPUs (Intel Xeon).", "r²SCAN+rVV10 single point with independent-particle optics, 2 runs (11 atoms, 144 k-points, spin-polarised): 66 s (1 k-point for the optics, 31 empty bands) and 4.5 min (79 empty bands, k·p interpolation between the k-points) on 16 vCPUs.", "Together these used 2.5 vCPU-hours."]}}